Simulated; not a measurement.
{"material": "amorphous SiO₂/largely crystalline HfO₂ with an oxide layer of 50% La and 50% Th", "family": "dipole layers between amorphous silica and largely crystalline hafnia", "design": {"dopant": "Th", "codopant": "La", "share": 50}, "added_cations_1e14_per_cm2": {"La": 3.63, "Th": 3.63}, "method": "Learned potentials made this structure. NEP89 quenched the two films, and PET-MAD relaxed them, and then, with every mass set to 25 u, melted the middle of the stack at 5000 K, held it at 3200 K for 4.5 ps, cooled it to 1400 K in 9 ps and then to 100 K, and relaxed it. r²SCAN at 500 eV (PAW, Γ point, dipole correction) then relaxed it for up to 12 steps, towards 0.12 eV/Å. Atoms tagged 0 stayed where the potentials put them, and those tagged 2 moved as one body. The undoped stacks' and crystalline oxides' values were calculated beforehand in the DFT code, with the same PAW files. A threshold shift is the vacuum step of a blank, which is the same stack with a layer of HfO₂, less this stack's.", "check_against_measurements": "This method missed its check: for six elements, differences between mean shifts were 0.32 V off, where 0.25 was allowed and predicting no change gives 0.44. That supports a large change's direction, and not its size. The other quantities are unchecked. No measured shift was compared for Th.", "limits": "There is no silicon channel, gate metal or fixed charge, and the layer was put at the interface by hand. The potentials have no explicit long-range electrostatics. PET-MAD's energies favour large dipoles more than r²SCAN's do, so it probably exaggerates differences between layers. The slab's free faces can set its gap. The melt's height is fixed by an assumed volume for each oxide, which the added thickness mostly repeats.", "note": "This is one small glass. Its step scatters from glass to glass by 0.6 to 1.2 V, depending on the layer, so only the mean of many is a prediction. A state's shares are as the DFT code divides it among the atoms, and another division would give other shares.", "zero_of_the_shifts": "The blank only adds HfO₂ to HfO₂, which should shift nothing, yet its vacuum step lies 0.26 ± 0.05 V from that of the stack with no layer, for an unknown cause. So the zero of these shifts is unsure by about that much, and those from the blank were mostly more negative than the measured ones.", "threshold_shift_of_all_cells_V": {"mean": -0.472, "standard_error": 0.069, "cells": 128, "mean_from_the_stack_with_no_layer": -0.207}, "r2SCAN": {"vacuum_step_hafnia_less_silica_eV": -1.136, "slab_gap_eV": 4.102, "highest_filled_state_shares": {"Si": 0.0, "O": 0.94, "Hf": 0.04, "La": 0.0, "Th": 0.02}, "lowest_empty_state_shares": {"Si": 0.01, "O": 0.42, "Hf": 0.25, "La": 0.29, "Th": 0.03}, "threshold_shift_V": -0.885, "largest_force_left_eV_per_angstrom": 0.127, "dopants": {"La": {"effective_coordination_number": 5.3, "oxygen_bond_angstrom": 2.421, "share_of_its_oxygens_on_Si": 0.41, "share_of_its_oxygens_on_Hf": 0.55}, "Th": {"effective_coordination_number": 5.48, "oxygen_bond_angstrom": 2.327, "share_of_its_oxygens_on_Si": 0.5, "share_of_its_oxygens_on_Hf": 0.35}}, "Si_O_Si_bridges": 41, "oxygens_on_one_Si": 14, "O_O_bonds": 0}, "structure_from_the_learned_potentials": {"cell_angstrom": [10.5, 10.5, 29.0], "elements": "Si O O Si O O Si O O O O O O O O O O O Si Si O Si O O O O Si Si O O Si O O Si Si O Si O Si Si O O O O Si Si O O O O O O O Si Si O O O Si Si Si O O Si O O O Si O O O Si O Hf Hf O Hf O O O Hf O O Hf O O O O O O Hf Hf Hf O O O O Hf O Hf Hf O O Hf Hf O O Hf O Hf Hf O Hf O Hf O Hf O O O O O Hf O O Hf O O O Hf O O O O O O O O O O O Hf O Hf La O O O O Th Th O O La O La La O O O O O Th Th O O", "tags": "1101100101110010011011110110010001000101000001111001001000110110100010101112221221122122211212112222111212211222211211112211221211212112212211121111111111111111111111", "positions_angstrom": [[7.865, 3.045, 14.713], [3.696, 6.763, 9.506], [6.627, 9.704, 5.176], [1.984, 3.48, 11.499], [6.896, 3.681, 13.589], [6.718, 4.893, 7.37], [4.509, 2.993, 8.083], [5.866, 2.862, 8.933], [7.6, 8.615, 7.468], [10.305, 5.328, 13.626], [0.806, 10.139, 13.216], [6.938, 7.592, 9.875], [5.556, 5.339, 5.033], [1.045, 4.351, 5.693], [3.886, 9.583, 9.559], [8.348, 3.036, 8.033], [1.243, 9.675, 5.307], [7.311, 4.453, 10.092], [3.144, 8.171, 10.09], [0.204, 8.68, 6.083], [5.616, 1.417, 12.356], [9.265, 0.426, 10.42], [3.378, 3.803, 16.501], [1.6, 8.017, 9.71], [4.457, 6.346, 7.152], [8.66, 0.568, 11.883], [10.466, 9.105, 14.136], [7.862, 9.688, 6.253], [9.864, 2.401, 5.996], [1.868, 2.041, 10.581], [4.021, 10.445, 8.192], [7.293, 3.114, 5.585], [2.915, 6.08, 5.06], [0.648, 2.756, 9.61], [3.371, 5.82, 8.215], [4.822, 3.277, 6.503], [7.117, 3.914, 8.614], [0.126, 10.019, 10.209], [1.555, 5.878, 5.949], [6.971, 7.066, 11.438], [3.652, 4.265, 8.632], [3.831, 10.454, 5.072], [1.917, 5.953, 7.53], [3.85, 1.557, 8.282], [6.113, 4.17, 6.031], [9.168, 6.519, 13.386], [9.388, 7.821, 9.423], [8.334, 6.352, 11.997], [8.024, 4.036, 15.978], [1.891, 1.73, 5.925], [5.171, 9.845, 7.211], [9.818, 1.875, 9.847], [8.015, 0.734, 6.741], [0.844, 2.901, 6.43], [0.16, 3.786, 14.008], [9.223, 9.119, 5.575], [2.683, 10.059, 7.357], [0.941, 3.118, 8.043], [0.23, 8.694, 9.269], [7.962, 8.542, 9.06], [2.395, 0.167, 5.87], [3.236, 8.442, 11.664], [10.032, 7.864, 13.174], [8.362, 2.306, 6.562], [7.481, 1.514, 15.113], [4.749, 7.971, 5.153], [0.517, 7.113, 5.692], [4.431, 6.442, 5.538], [8.13, 10.117, 9.526], [0.293, 8.938, 7.69], [1.303, 3.221, 12.966], [5.069, 9.499, 5.612], [10.284, 9.186, 18.274], [6.773, 2.063, 19.739], [1.027, 2.129, 19.89], [3.756, 9.305, 22.148], [4.873, 7.557, 22.437], [6.238, 0.554, 23.909], [2.389, 0.554, 20.099], [3.754, 5.81, 22.148], [4.871, 0.556, 22.434], [2.646, 2.636, 18.716], [4.708, 6.092, 14.988], [7.536, 9.299, 23.538], [3.756, 2.308, 22.146], [10.34, 7.561, 20.327], [9.006, 5.803, 22.149], [6.282, 2.3, 21.951], [8.681, 0.55, 23.959], [0.201, 4.055, 20.184], [2.446, 9.622, 16.029], [2.288, 9.304, 23.541], [1.115, 5.944, 19.819], [3.432, 4.058, 23.961], [7.692, 0.275, 19.764], [2.658, 5.575, 18.536], [8.68, 4.048, 23.958], [4.87, 4.059, 22.434], [8.685, 7.552, 23.965], [7.533, 2.299, 23.535], [3.753, 7.634, 18.628], [2.31, 7.643, 20.02], [3.358, 7.747, 16.617], [2.285, 2.306, 23.536], [9.057, 7.595, 18.652], [0.989, 4.056, 23.91], [9.007, 9.299, 22.148], [1.115, 9.38, 19.798], [7.77, 6.031, 18.049], [10.125, 7.551, 22.44], [10.121, 4.051, 22.435], [1.036, 9.295, 21.957], [7.536, 5.8, 23.538], [5.017, 9.322, 18.416], [6.5, 9.251, 19.822], [3.437, 7.558, 23.967], [3.886, 0.59, 18.725], [7.652, 7.546, 20.119], [5.209, 0.533, 20.333], [10.378, 0.553, 20.311], [6.284, 9.298, 21.953], [6.244, 7.552, 23.911], [4.144, 4.046, 18.394], [7.568, 4.038, 19.81], [6.239, 4.054, 23.909], [2.285, 5.806, 23.54], [2.506, 9.44, 18.234], [1.032, 2.3, 21.953], [7.667, 8.709, 17.661], [1.856, 2.3, 16.682], [6.283, 5.801, 21.952], [0.953, 8.442, 15.286], [1.033, 5.8, 21.955], [5.183, 5.928, 18.107], [4.962, 4.297, 20.262], [3.431, 0.557, 23.959], [9.005, 2.299, 22.145], [0.896, 3.76, 15.477], [0.994, 7.551, 23.916], [0.99, 0.556, 23.91], [10.416, 6.061, 18.197], [6.47, 5.804, 19.812], [5.087, 7.469, 20.266], [10.121, 0.55, 22.435], [9.045, 0.274, 16.964], [6.14, 8.761, 14.911], [9.1, 9.76, 14.748], [3.385, 0.913, 16.757], [3.496, 3.906, 11.722], [7.125, 10.492, 13.415], [5.82, 3.636, 11.724], [7.987, 2.117, 18.088], [0.872, 4.162, 10.475], [2.563, 5.782, 15.779], [0.236, 2.301, 17.963], [2.665, 0.183, 12.361], [4.655, 7.709, 13.376], [9.358, 2.866, 14.013], [0.974, 0.619, 16.01], [3.43, 9.726, 14.286], [5.734, 6.074, 11.814], [8.192, 6.598, 14.674], [9.027, 4.042, 17.956], [6.583, 7.01, 16.114], [5.234, 2.276, 18.435], [6.679, 8.457, 12.276]]}, "structure_after_r2SCAN": {"cell_angstrom": [10.5, 10.5, 29.0], "elements": "Si O O Si O O Si O O O O O O O O O O O Si Si O Si O O O O Si Si O O Si O O Si Si O Si O Si Si O O O O Si Si O O O O O O O Si Si O O O Si Si Si O O Si O O O Si O O O Si O Hf Hf O Hf O O O Hf O O Hf O O O O O O Hf Hf Hf O O O O Hf O Hf Hf O O Hf Hf O O Hf O Hf Hf O Hf O Hf O Hf O O O O O Hf O O Hf O O O Hf O O O O O O O O O O O Hf O Hf La O O O O Th Th O O La O La La O O O O O Th Th O O", "tags": "1101100101110010011011110110010001000101000001111001001000110110100010101112221221122122211212112222111212211222211211112211221211212112212211121111111111111111111111", "positions_angstrom": [[7.934, 3.463, 14.738], [3.676, 6.773, 9.508], [6.627, 9.704, 5.176], [2.007, 3.625, 11.443], [6.924, 4.021, 13.628], [6.718, 4.893, 7.37], [4.509, 2.993, 8.083], [5.872, 2.869, 8.921], [7.6, 8.615, 7.468], [10.682, 5.709, 13.221], [1.222, 10.557, 13.015], [6.916, 7.752, 9.879], [5.556, 5.339, 5.033], [1.045, 4.351, 5.693], [3.871, 9.613, 9.573], [8.348, 3.036, 8.033], [1.243, 9.675, 5.307], [7.321, 4.507, 10.07], [3.14, 8.176, 10.128], [0.204, 8.68, 6.083], [5.677, 1.65, 12.318], [9.304, 0.509, 10.393], [3.61, 4.402, 16.268], [1.589, 8.047, 9.747], [4.457, 6.346, 7.152], [8.721, 0.633, 11.866], [10.822, 9.538, 13.884], [7.862, 9.688, 6.253], [9.864, 2.401, 5.996], [1.909, 2.171, 10.55], [4.021, 10.445, 8.192], [7.293, 3.114, 5.585], [2.915, 6.08, 5.06], [0.655, 2.839, 9.613], [3.371, 5.82, 8.215], [4.822, 3.277, 6.503], [7.117, 3.914, 8.614], [0.159, 10.125, 10.123], [1.555, 5.878, 5.949], [7.029, 7.352, 11.466], [3.652, 4.265, 8.632], [3.831, 10.454, 5.072], [1.917, 5.953, 7.53], [3.85, 1.557, 8.282], [6.113, 4.17, 6.031], [9.557, 6.928, 13.157], [9.383, 7.909, 9.455], [8.477, 6.759, 11.954], [7.939, 4.54, 15.974], [1.891, 1.73, 5.925], [5.171, 9.845, 7.211], [9.82, 1.989, 9.882], [8.015, 0.734, 6.741], [0.844, 2.901, 6.43], [0.334, 4.233, 13.885], [9.223, 9.119, 5.575], [2.683, 10.059, 7.357], [0.941, 3.118, 8.043], [0.247, 8.746, 9.278], [7.975, 8.641, 9.055], [2.395, 0.167, 5.87], [3.297, 8.486, 11.682], [10.366, 8.3, 12.902], [8.362, 2.306, 6.562], [7.708, 1.896, 15.11], [4.749, 7.971, 5.153], [0.517, 7.113, 5.692], [4.431, 6.442, 5.538], [8.162, 10.226, 9.479], [0.293, 8.938, 7.69], [1.355, 3.405, 12.922], [5.069, 9.499, 5.612], [10.844, 9.704, 17.971], [7.188, 2.692, 19.508], [1.519, 2.7, 19.639], [4.232, 9.9, 21.874], [5.349, 8.151, 22.163], [6.714, 1.148, 23.636], [2.864, 1.126, 19.814], [4.23, 6.405, 21.875], [5.347, 1.15, 22.16], [3.133, 3.2, 18.471], [4.982, 6.359, 14.945], [8.013, 9.894, 23.264], [4.232, 2.902, 21.873], [10.814, 8.129, 20.045], [9.482, 6.397, 21.875], [6.758, 2.894, 21.677], [9.157, 1.144, 23.686], [0.659, 4.654, 19.893], [2.782, 10.165, 15.799], [2.764, 9.898, 23.268], [1.603, 6.536, 19.555], [3.908, 4.652, 23.687], [8.123, 0.963, 19.724], [3.143, 6.145, 18.306], [9.157, 4.643, 23.685], [5.347, 4.653, 22.161], [9.162, 8.146, 23.692], [8.009, 2.894, 23.262], [4.259, 8.254, 18.338], [2.802, 8.236, 19.726], [3.676, 8.274, 16.345], [2.761, 2.901, 23.263], [9.525, 8.193, 18.399], [1.465, 4.651, 23.637], [9.484, 9.894, 21.874], [1.61, 9.965, 19.523], [8.284, 6.614, 17.811], [10.601, 8.146, 22.166], [10.597, 4.646, 22.162], [1.512, 9.889, 21.684], [8.012, 6.395, 23.264], [5.492, 9.928, 18.151], [7.035, 9.864, 19.521], [3.913, 8.153, 23.694], [4.363, 1.181, 18.424], [8.149, 8.113, 19.9], [5.633, 1.179, 20.05], [10.864, 1.128, 20.033], [6.76, 9.892, 21.68], [6.72, 8.146, 23.637], [4.609, 4.591, 18.069], [8.07, 4.65, 19.572], [6.715, 4.649, 23.635], [2.761, 6.401, 23.267], [3.006, 10.027, 17.96], [1.508, 2.894, 21.679], [8.185, 9.512, 17.708], [2.254, 2.844, 16.43], [6.759, 6.396, 21.679], [1.331, 8.874, 15.042], [1.51, 6.395, 21.681], [5.667, 6.468, 17.857], [5.443, 4.828, 19.971], [3.908, 1.152, 23.686], [9.481, 2.893, 21.871], [1.05, 4.328, 15.363], [1.47, 8.145, 23.642], [1.466, 1.15, 23.636], [10.972, 6.634, 17.86], [6.944, 6.401, 19.562], [5.575, 8.062, 19.98], [10.598, 1.145, 22.162], [9.513, 0.824, 16.752], [6.533, 8.874, 14.843], [9.465, 10.17, 14.562], [3.77, 1.478, 16.459], [3.531, 4.016, 11.624], [7.276, 10.694, 13.502], [5.853, 3.87, 11.746], [8.502, 2.698, 17.912], [0.876, 4.274, 10.422], [2.519, 6.4, 15.85], [0.693, 2.866, 17.745], [3.148, 0.469, 12.078], [4.748, 8.016, 13.472], [9.449, 3.466, 14.082], [1.334, 1.157, 15.771], [3.871, 10.205, 14.125], [5.871, 6.31, 11.91], [8.852, 6.91, 14.598], [9.504, 4.592, 17.755], [6.974, 6.896, 15.778], [5.713, 2.86, 18.076], [6.701, 8.779, 12.212]]}, "run_times": ["melt and quench of 2 cells with the learned potential PET-MAD, 64 runs (166 atoms): 2,621 to 6,286 s each on 4 vCPUs (AMD EPYC, Intel Xeon).", "r²SCAN relaxation, 128 runs (166 atoms): 142 to 2,035 s each on 16 vCPUs (AMD EPYC, Intel Xeon).", "HSE06 single point, 4 runs (166 atoms): 445 to 639 s each on 16 vCPUs (AMD EPYC)."]}